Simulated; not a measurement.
{"formula": "(H3O)2KAlF6", "space_group": "Pa-3", "property": "elastic stiffness", "method": {"name": "r²SCAN, from the stresses under strains of about 1% with the atoms relaxed, at 0 K", "program": "dft", "known_error": "In our tests of r²SCAN on semiconductors and insulators without moments, the bulk modulus was typically 6% from the measured one (167 crystals), and the shear modulus 4%, mostly too high (57)."}, "notes": ["The constants are the independent ones, in Voigt's notation.", "The first three moduli are a polycrystal's, as Hill's means of Reuss's and Voigt's bounds, and they give the sound speeds and the Debye temperature. The hydrostatic bulk modulus is a single crystal's, in the limit of zero pressure. The minimum conductivity is Cahill's estimate of what vibrations alone would carry in the same solid fully disordered, at high temperature, and isn't the crystal's.", "An elastically stable crystal can still have unstable vibrations.", "The remaining notes are on the crystal's structure and ground state.", "The gap in r²SCAN is typically 20 to 30% too narrow, by our tests."], "structure": {"cell": {"a": 8.602}, "sites": [["K", "4a", 0, 0, 0], ["Al", "4b", 0.5, 0.5, 0.5], ["O", "8c", 0.1934, 0.1934, 0.1934], ["H", "24d", 0.1375, 0.2017, 0.6993], ["F", "24d", 0.0491, 0.0606, 0.6959]], "relaxed_in": "r²SCAN", "starting_structure": "a measured one from the Crystallography Open Database"}, "values": {"bulk_modulus_GPa": 35.2, "shear_modulus_GPa": 16.6, "young_modulus_GPa": 43.1, "poisson_ratio": 0.3, "elastically_stable": true, "elastic_constants_GPa": {"C11": 58.7, "C12": 23.4, "C44": 16.0}, "density_g_per_cm3": 2.28, "hydrostatic_bulk_modulus_GPa": 35.2, "bulk_modulus_bounds_GPa": [35.2, 35.2], "shear_modulus_bounds_GPa": [16.6, 16.7], "universal_anisotropy_index": 0.01, "bulk_over_shear_modulus": 2.11, "young_moduli_along_x_y_z_GPa": [45.4, 45.4, 45.4], "linear_compressibilities_along_x_y_z_per_TPa": [9.48, 9.48, 9.48], "longitudinal_sound_speed_km_per_s": 5.02, "transverse_sound_speed_km_per_s": 2.7, "mean_sound_speed_km_per_s": 3.02, "debye_temperature_K": 418, "minimum_lattice_thermal_conductivity_W_per_m_K": 1.3}, "ground_state": {"method": "r²SCAN", "program": "dft", "energy_above_hull_meV_per_atom": 0, "magnetic_order": "none"}, "run_times": {"this_property": ["r²SCAN relaxation in a fixed cell for the elastic constants, 3 runs (64 atoms, 32 k-points): from 19 s (3 steps) to 56 s (6 steps) on 16 vCPUs (AMD EPYC), summing to 2.1 min."]}}